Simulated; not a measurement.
{"film": "amorphous In–Ga–Zn oxide (In:Ga:Zn = 3:1:1)", "defect": "one or two trapped holes", "series": "Trapped holes in amorphous In–Ga–Zn oxide (In:Ga:Zn = 3:1:1), from site to site", "method": "Plane-wave PAW DFT in our DFT code, at the one k-point (¼, ¼, ¼) and at the film's own fixed lattice. r²SCAN found the structures, with the middle of a smooth cutoff at 330 eV in the searches and then at 540 eV. HSE06, DD-PBE0 and HISS are single points at those structures, at 510 eV. DD-PBE0 has 1/ε∞ = 0.26 of exact exchange, by the film's calculated ε∞, and HISS is a double range-separated hybrid. An even number of electrons was relaxed without spin, and then tested for a lower magnetic state in r²SCAN, but not in the hybrids. \"HSE06, relaxed\" is no single point, but has each structure converged again in HSE06. At each charge DFT relaxed starting structures about the site. Where a first round of those gave a form of the wanted sort, with an even number of electrons, a learned potential proposed more. The lowest form of that sort was taken, which needn't be the lowest in the cell. Where hops were searched, it then settled, step by step, into any lower minimum that it reaches with its charge kept, either over less than 0.2 eV or, if that minimum is no hop away, by a way no higher than its lowest hop. The film wasn't annealed about it. No atom comes or goes, and charge 0 is the perfect film. At +2 two O are bonded, as a peroxide. The first starts lay within about 3.5 Å of the chosen O, and were followed wherever they relaxed to. At +1 one hole is trapped, within 4.2 Å of the chosen O, and may lie on other atoms. A single hole counts as trapped if two atoms have at least 0.45 of its spin in r²SCAN, by Hirshfeld's moments. r²SCAN tends to spread a hole, and to distort the film too little about it. It may find none where a hybrid would, and the hybrids' single points may bind one too weakly. That, or a missed form, would make the correlation energy U too low. So a hole was also relaxed in HSE06 directly, with the metals pushed back from one O near the defect, and the spin set there. It began from r²SCAN's lowest minimum, or from the form with no hole, and r²SCAN's starts may include its result. In \"HSE06, relaxed\", levels and comparisons between sites take the lower of the two forms, unless that hole went over 4.2 Å away. Where it's over 0.1 eV the lower, those comparisons leave out the other methods' values that involve this charge, as a film's means always do. They leave out those values in every method where HSE06's hole didn't stay at the defect, and r²SCAN's lies over 0.2 eV above one that spread or went elsewhere. A formation energy has the Fermi level at the same method's conduction edge and has Kumagai and Oba's correction for a charge's images. A level (q/q′) is the Fermi level at which those charges' lowest forms tie. Unless they say otherwise, levels are counted from the same method's conduction edge in the perfect cell, with its atoms at rest, so a positive one is in the band. The valence edge is that cell's highest filled level, and a level under it means that the holes would rather be in the band. Two charges' forms may lie at different places, and what is calculated from both then includes the energy of that move. The edges are from a 2×2×2 mesh through Γ. Electrons that spread over more than a quarter of the atoms are the band's, and give no value. Atoms' charges and spins, lengths and harmonic wavenumbers are r²SCAN's, the last with all but the defect's own atoms held. A free energy adds the ideal gases, those atoms' modes and an O₂'s spin states, less the chosen O's three modes for each O of the film that those atoms include or replace, and no other change in the film's vibrations or edges. To see whether the glass itself had relaxed, each of r²SCAN's forms was undone and relaxed, which can miss a gain. A form one hop away wasn't, and may include one. It's the end of a hop that was recorded, and others may end lower. In, Ga and Zn count as bonded to O, F or N within 2.65, 2.35 and 2.5 Å, and to Cl within 0.35 more. Two anions are bonded within 2.1 Å, or 2.3 with Cl. A metal's count of O leaves out an added O₂. Its bond to O is broken or made if it passes that length by 0.15 Å on both sides. Coordinates are in Å from the middle of the defect's anions, or from the O that has most of a lone hole, as are a form's distances to the chosen site and to other forms. The film's change leaves out any atom that is added or taken out, with its bonds.", "film's_making": "The film is modelled by 8 cubic, periodic and stoichiometric cells of 168 atoms, with no surface and no hydrogen of their own. A learned potential cooled each from a melt, at 10 K/ps from 1,900 to 700 K, at no pressure. r²SCAN relaxed the cells to zero pressure, though a cube keeps a shear stress of about 1 GPa, and aged them: it put a vacancy (neutral, and +2) or a proton at each O, or a hydride beside each metal atom, relaxed, undid that and relaxed again, and kept any form that was over 0.04 eV lower with no O–O or metal–metal bond. A wider search can still find lower ones. A sputtered or ALD film isn't made so, and its structure may differ.", "known_errors": "At 30 sites of ten such defects in three compositions, r²SCAN's search was repeated with up to twice the starts and other random shakes. Of their 55 forms, 51 kept their energy within 0.05 eV. The other four differed by 0.3 to 0.5 eV (20 to 35% of r²SCAN's mean gap), two each way, so a search can miss a lower form. In cells four times as large, relaxed again in r²SCAN at the lower cutoff and with no new search, 55 formation energies moved by 0.13 eV, and 39 levels by 0.12 (root mean squares; both about 9% of that gap). Those of charged added O, of two holes and of two trapped electrons moved by up to 0.5. One lone hole spread further there. At the same structures, 16 r²SCAN levels differed in VASP by 0.04 eV, and 47 formation energies by 0.08 (root mean squares; 3 and 6% of that gap). From each method's conduction edge, 27 two-electron levels of added O, and of N, F or Cl in an O's place, lay on average 0.60 eV higher in r²SCAN than in the RPA with G₀W₀'s edge, and 0.42 higher in HSE06 (20 and 14% of G₀W₀'s gap). DD-PBE0's and HISS's differed from the RPA's by 2 and 4% of it (root mean squares).", "lab_check": "No energy or level of this defect in an amorphous film was compared with a measurement, so those and their trends with composition are unchecked. We found no sound measured energy of a peroxide of In, Ga or Zn. In crystals, the enthalpies of making Li₂O₂, SrO₂ and BaO₂ from their metals' oxides and O₂ were compared with measured ones, at 298 K and with r²SCAN's harmonic modes. HSE06's were too high by 0.29 eV for each added O (a root mean square; 49% of their size), which misses our bar of 0.2 eV, DD-PBE0's by 49%, HISS's by 41% and r²SCAN's by 27%. HSE06's changes between metals were off by 17% of the measured changes, within our bar of 50%. In crystalline β-Ga₂O₃ a spin resonance is put down to a hole that traps itself on one O, though that is disputed. r²SCAN's search found none there, which is a miss. HSE06's direct relaxation was added after that, and so doesn't count, but traps one, with its level 0.14 eV (3% of the gap) over the valence edge. HSE06's gap of amorphous InGaZnO₄ is 21% under measured ones, and DD-PBE0's and HISS's are 8 to 9% over.", "cell": {"atoms": "In42 Ga14 Zn14 O98", "side_Å": 12.97, "film's_density_g/cm³": 6.27}, "site": "cell 8, site 167, an O that was chosen for having the largest share of its cell's highest filled level in r²SCAN", "that_O_in_the_perfect_film": {"its_metals_(and_how_many_O_each_has)": "Zn at 1.87 Å (4 O), Ga at 1.92 Å (6 O), In at 2.03 Å (6 O)", "Bader_charge_e": -1.29, "electron's_potential_energy_over_the_mean_at_O_eV": 0.89, "atoms_within_3.5_Å_of_it_xyz": "O 0.00 0.00 0.00; Zn -1.82 0.36 -0.26; Ga 1.50 1.00 -0.65; In 0.75 -1.85 -0.42; O 2.14 1.01 1.19; O 0.32 1.79 -2.04; O 2.36 -0.70 -1.33; O -0.51 -2.66 1.10; O -0.96 1.79 2.21; Ga 0.98 2.23 1.98; O 0.77 3.06 0.16; O -2.38 -0.07 -2.09; O -2.19 2.30 -0.35; O -3.10 -0.75 0.70; O -0.29 -2.35 -2.26; O 2.40 -1.99 1.21; Ga -2.28 -2.39 0.80; Ga -0.64 3.22 -1.11"}, "cell's_gap_eV": {"r²SCAN": 0.95, "HSE06": 2.0, "DD-PBE0": 2.79, "HISS": 2.9, "HSE06, relaxed": 2.06}, "calculated_static_permittivity_in_the_correction": 13.9, "charges": [{"charge": "+2", "starting_structures": "51, of which 3 shared their charge with a band, or had no bond to hold it", "it_is": "a peroxide ion", "bonds": ["O–O at 1.502 Å"], "its_anions": [{"atom": "O", "its_metals_(and_how_many_O_each_has)": "Ga at 2.19 Å (6 O), In at 2.20 Å (6 O), Ga at 2.24 Å (5 O)", "Bader_charge_e": -0.71}, {"atom": "O", "its_metals_(and_how_many_O_each_has)": "Zn at 2.01 Å (4 O), Ga at 2.07 Å (6 O), In at 2.29 Å (6 O)", "Bader_charge_e": -0.73}], "from_the_chosen_site_Å": 1.5, "film's_change": {"furthest_move": "O by 0.77 Å", "move_over_0.5_Å": "3 O"}, "atoms_within_3.5_Å_xyz": "O 0.08 0.47 -0.58; O -0.08 -0.47 0.58; Ga 1.83 0.30 0.73; Zn -2.05 -0.49 0.99; Ga -0.71 2.39 0.25; O 0.87 2.07 1.25; In -1.53 0.43 -2.07; In 0.84 -2.56 0.68; O 2.43 -1.40 -0.04; O -2.51 -0.96 -0.84; O -2.22 1.46 0.95; O 2.01 0.01 2.55; O -1.40 2.59 -1.52; O -0.30 -3.16 -1.02; O -0.32 -1.06 -3.17", "its_own_atoms'_wavenumbers_cm⁻¹": [849, 495, 421, 331, 254, 203], "formation_energy_eV": {"r²SCAN": 1.85, "HSE06": 2.13, "DD-PBE0": 2.81, "HISS": 3.03, "HSE06, relaxed": 2.18}, "of_which_the_images'_correction_in_r²SCAN_eV": 0.41}, {"charge": "+1", "starting_structures": "11", "atoms_with_at_least_0.1_of_the_hole's_spin": [{"atom": "O", "its_metals_(and_how_many_O_each_has)": "Ga at 1.95 Å (5 O), Ga at 2.05 Å (6 O), In at 2.46 Å (6 O)", "Bader_charge_e": -0.9, "spin": 0.64}, {"atom": "O", "its_metals_(and_how_many_O_each_has)": "Zn at 1.91 Å (4 O), Ga at 1.92 Å (6 O), In at 2.09 Å (6 O)", "Bader_charge_e": -1.18, "spin": 0.2, "from_the_first_Å": 2.37}], "from_the_chosen_site_Å": 2.62, "film's_change": {"furthest_move": "In by 0.39 Å", "bonds_made": "1 In–O"}, "atoms_within_3.5_Å_xyz": "O 0.00 0.00 0.00; Ga -1.20 1.35 0.74; Ga -0.58 0.18 -1.96; O -1.96 -0.81 -1.07; In 1.72 -1.59 0.74; O -1.28 2.07 -1.09; O 2.78 0.21 0.20; O 1.06 1.16 -2.43; O -1.05 0.76 2.60; O 0.29 -2.96 -0.03; O 0.24 -1.56 -2.58; O 1.34 2.85 0.20; O -3.12 0.89 0.98; O 1.85 -0.96 2.70; In -1.33 -2.71 -1.66; In 2.93 0.02 -1.87", "formation_energy_eV": {"r²SCAN": 0.84, "HSE06": 1.18, "DD-PBE0": 1.53, "HISS": 1.64, "HSE06, relaxed": 1.2}, "of_which_the_images'_correction_in_r²SCAN_eV": 0.1, "the_hole_as_it_relaxed_in_HSE06_directly,_with_that_method's_lengths_and_spins": {"atoms_with_at_least_0.1_of_the_hole's_spin": [{"atom": "O", "its_metals_(and_how_many_O_each_has)": "Ga at 1.96 Å (5 O), Ga at 2.08 Å (6 O), In at 2.53 Å (6 O)", "spin": 0.76}, {"atom": "O", "its_metals_(and_how_many_O_each_has)": "Ga at 1.90 Å (6 O), Zn at 1.92 Å (4 O), In at 2.08 Å (6 O)", "spin": 0.15, "from_the_first_Å": 2.35}], "from_the_chosen_site_Å": 2.63, "from_the_other_charges'_forms_Å": {"+2": 3.3}, "film's_change": {"furthest_move": "In by 0.45 Å", "bonds_made": "1 In–O"}, "formation_energy_eV": {"HSE06, relaxed": 1.2}}}], "between_the_charges'_forms_in_r²SCAN_Å": {"+2 and +1": 3.3}, "levels_from_the_conduction_edge_eV": {"(+2/0)": {"r²SCAN": -0.92, "HSE06": -1.06, "DD-PBE0": -1.41, "HISS": -1.51, "HSE06, relaxed": -1.09}, "(+2/+1)": {"r²SCAN": -1.01, "HSE06": -0.95, "DD-PBE0": -1.29, "HISS": -1.39, "HSE06, relaxed": -0.98}, "(+1/0)": {"r²SCAN": -0.84, "HSE06": -1.18, "DD-PBE0": -1.53, "HISS": -1.64, "HSE06, relaxed": -1.2}}, "those_levels_over_the_valence_edge_eV": {"(+2/0)": {"r²SCAN": 0.02, "HSE06": 0.93, "DD-PBE0": 1.38, "HISS": 1.38, "HSE06, relaxed": 0.97}, "(+2/+1)": {"r²SCAN": -0.06, "HSE06": 1.05, "DD-PBE0": 1.5, "HISS": 1.51, "HSE06, relaxed": 1.09}, "(+1/0)": {"r²SCAN": 0.11, "HSE06": 0.82, "DD-PBE0": 1.26, "HISS": 1.26, "HSE06, relaxed": 0.86}}, "correlation_energy_U,_the_second_electron's_level_less_the_first's_eV": {"r²SCAN": 0.17, "HSE06": -0.23, "DD-PBE0": -0.24, "HISS": -0.26, "HSE06, relaxed": -0.23}, "notes": ["In r²SCAN the level (+2/+1) is under the valence edge, so that charge's holes would rather be in the band."], "note_on_the_runs": "A run of rough relaxations has up to four, with the time of all and the steps of the longest.", "run_times": ["rough r²SCAN relaxations of a search, in our DFT code, 26 runs (168 atoms): 104 to 2,371 s each on 4 vCPUs (AMD EPYC, Intel Xeon).", "relaxations with a learned potential, and not DFT (168 atoms): 8 s on one shared H100.", "r²SCAN relaxation and single point, in our DFT code, 3 runs (168 atoms): 234 to 752 s each on 8 vCPUs (AMD EPYC, Intel Xeon).", "single points in HSE06, DD-PBE0, HISS, with the search for lower states, in our DFT code, 2 runs (168 atoms): 73 to 109 s each on one H100.", "HSE06 relaxation and single point, in our DFT code, 3 runs (168 atoms): 25 to 47 s each on one H100.", "r²SCAN force constants by finite differences, in our DFT code, 2 runs (168 atoms): 231 to 529 s each on 8 vCPUs (AMD EPYC, Intel Xeon).", "rough r²SCAN relaxations of a search, in our DFT code (168 atoms): 62 s on 8 vCPUs (AMD EPYC).", "single points in HSE06, DD-PBE0, HISS, with the search for lower states, in our DFT code (168 atoms): 39 s on one H200.", "HSE06 relaxation and single point, in our DFT code (168 atoms): 23 s on one H200.", "single points in r²SCAN, HSE06, DD-PBE0, HISS, with the search for lower states, in our DFT code (168 atoms): 119 s on one H200.", "single points in HSE06, with the search for lower states, in our DFT code (168 atoms): 42 s on one H200."]}